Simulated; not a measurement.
{"formula": "Na3NpTi2S6", "space_group": "C2/m", "property": "plasma frequency and Fermi velocity", "method": {"name": "r²SCAN", "program": "The DFT code and BoltzTraP2 26.3.1", "known_error": "In our tests on 28 metals, its plasma frequencies missed the measured ones by 13% in the median and were mostly too high, most of all in the magnets Fe and FeSn, at 1.7 and 2.6 times the measured."}, "notes": ["BoltzTraP2 interpolated the bands from 654 irreducible k-points. The sums over the Fermi surface are at 300 K, without spin–orbit coupling. The plasma frequency is Drude's, unscreened. All electrons are taken to have one mean free path λ, which isn't calculated. Correlations that make electrons heavier are left out.", "In reality an actinide's 5f bands are much changed by spin–orbit coupling and by correlation, which are left out, so these figures are only a rough guide wherever those bands reach the Fermi level.", "These are the figures of the magnetic order that is given, and can change much with that order.", "The remaining notes are on the crystal's structure and ground state.", "A partly filled 5f shell has several states in r²SCAN, and a calculation can end in one that is up to 0.1 eV per atom above the lowest, with another gap and another ranking of the magnetic orders.", "The ground state's moments on neptunium are the spins alone, without the orbital moments that spin–orbit coupling brings. The real moments on neptunium, and their order, may be quite different, or they may vanish.", "r²SCAN puts the filled 5f levels of neptunium too high and the empty ones too low, which can close a gap, and then makes its magnetic order unreliable.", "Without a U, r²SCAN can turn an insulating sulfide or selenide with moments into a metal, as r²SCAN did GaV₄S₈ in our tests, though most such metals had no gap in HSE06 either.", "r²SCAN can give a metal moments that are too large, or that the real one lacks, and can choose the wrong order."], "caution": "The crystal's structure or ground state is in some doubt; see the notes after the results.", "values": {"plasma_frequency_eV": 1.43, "rms_fermi_velocity_1e5_m_per_s": 1.91, "resistivity_times_mean_free_path_1e-16_ohm_m2": 51.2, "lowest_plasma_frequency_eV": 0.36, "highest_plasma_frequency_eV": 1.93, "resistivity_times_mean_free_path_along_best_axis_1e-16_ohm_m2": 27.2, "resistivity_times_mean_free_path_along_worst_axis_1e-16_ohm_m2": 667, "spin_polarisation_of_current_percent": 100}, "structure": {"cell": {"a": 6.504, "b": 11.298, "c": 6.957, "beta": 108.37}, "sites": [["Na", "2a", 0, 0, 0], ["Na", "4g", 0, 0.3379, 0], ["Np", "2d", 0, 0.5, 0.5], ["Ti", "4h", 0, 0.1684, 0.5], ["S", "4i", 0.215, 0, 0.7168], ["S", "8j", 0.2521, 0.3216, 0.7177]], "relaxed_in": "r²SCAN", "starting_structure": "a calculated one from the Alexandria database"}, "ground_state": {"method": "r²SCAN", "program": "dft", "energy_above_hull_meV_per_atom": 32, "magnetic_order": "ferromagnetic", "kind_of_order_is_decided_in_this_method": false}, "notes_on_the_results": {"notes": ["The plasma frequency is 1.93 eV along b, 1.51 along a and 0.36 normal to the ab plane, with a root mean square of 1.43.", "The resistivity times λ is 27.2 × 10⁻¹⁶ Ω m² along b, 49.4 along a and 667 normal to the ab plane, with a harmonic mean of 51.2.", "The mean plasma frequency is 1.43 eV for the majority spin and 0.00 eV for the minority spin, which add in squares. In these sums the two spins have 0.43 and 0.00 states per eV and atom. With one relaxation time, the current's spin polarisation is 100%, in favour of the majority spin.", "The remaining notes are on the crystal's structure and ground state.", "The magnetic order is undecided, since the lowest states are too close to rank with confidence."]}, "run_times": {"this_property": ["r²SCAN single point with band energies, 5 runs (12 atoms, 450 k-points, spin-polarised): from 1.9 min (bands at 94 k-points) to 3.4 min (bands at 251 k-points) on 16 vCPUs (Intel Xeon), summing to 14 min.", "BoltzTraP2, band interpolation and Boltzmann transport, 3 runs (12 atoms, 6 bands): from 3 s (94 irreducible k-points) to 5 s (654 irreducible k-points) on 4 vCPUs (AMD EPYC), summing to 11 s.", "Together these used 3.8 vCPU-hours."]}}